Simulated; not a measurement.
{"formula": "Ca2SiO4", "space_group": "I4/mmm", "property": "refractive index and optical absorption", "method": {"name": "r²SCAN by independent particles, moved to HSE06's gap, without excitons, local fields, phonons or spin–orbit coupling", "program": "dft", "known_error": "In our tests on 54 crystals with direct gaps over 1.2 eV, it missed the refractive index measured below the gap by 3% on average, while Abbe numbers were about a quarter too high, and absorption near the edge was often only half the measured."}, "notes": ["The onsets share the error of HSE06's gap. In our tests on 19 crystals other than halides to which it gave over 6 eV, HSE06 missed the measured gap, mostly an edge of absorption, by 0.65 eV on average, and was usually too narrow.", "Coordinates of k are in the reciprocal axes of the conventional cell.", "The remaining notes are on the crystal's structure and ground state.", "The gap in r²SCAN is typically 20 to 30% too narrow, by our tests."], "values": {"refractive_index_at_long_wavelengths": 1.81, "electronic_permittivity": 3.29, "refractive_index_at_589_nm": 1.83, "refractive_index_at_589_nm_by_polarisation": {"across c": 1.83, "along c": 1.84}, "birefringence_at_long_wavelengths": 0.012, "birefringence_at_589_nm": 0.013, "abbe_number": 62, "onset_of_direct_absorption_at_1_per_μm_eV": 7.03, "onset_above_band_gap_eV": 0.9, "onset_of_direct_absorption_at_10_per_μm_eV": 7.45, "direct_absorption_at_589_nm_per_μm": 0, "efficiency_of_an_ideal_solar_cell_0.5_μm_thick_by_direct_absorption_percent": 0.0}, "measured": ["Measured on Ca2SiO4 (β (larnite), P21/c): refractive index 1.715 (at 589 nm).", "Measured on Ca2SiO4 (α, P63/mmc): refractive index 1.724 (at 589 nm, in the basal plane).", "Measured on Ca2SiO4 (α, P63/mmc): refractive index 1.738 (at 589 nm, along c).", "Measured on Ca2SiO4 (larnite, P21/c): size of the birefringence 0.023 (at 589 nm)."], "structure": {"cell": {"a": 3.567, "c": 11.638}, "sites": [["Ca", "4e", 0, 0, 0.3538], ["Si", "2a", 0, 0, 0], ["O", "4c", 0, 0.5, 0], ["O", "4e", 0, 0, 0.1553]], "relaxed_in": "r²SCAN", "starting_structure": "a calculated one from the Materials Project"}, "ground_state": {"method": "r²SCAN", "program": "dft", "energy_above_hull_meV_per_atom": 153, "magnetic_order": "none"}, "notes_on_the_results": {"notes": ["Every transition is moved up by 1.23 eV, which makes the least direct gap 6.95 eV, as in HSE06. The band gap in HSE06 is 6.12 eV, and without phonons nothing is absorbed between the two.", "The transition across r²SCAN's least direct gap, at the zone-boundary point k = (0, 0, 1), is allowed: its Kane energy 2|p|²/m is 1.2 eV, as a mean over polarisations (1.9 across c and 0.00 along c). That is summed over the 2 transitions within about 0.03 eV of the lowest.", "Some polarisation reaches 1 per μm at 6.98 eV, and at 7.17 eV all of them do, a spread of 0.18 eV. By axis, it is first reached at 6.98 eV across c and 7.17 eV along c.", "Up to 14 eV, the mean ε₂, smoothed, has peaks of 3.8 at 8.6 eV and 4.5 at 10.2 eV.", "The remaining notes are on the crystal's structure and ground state.", "The crystal lies 153 meV per atom above another structure of this formula, a measured one (COD 9014595) in space group Pnma."]}, "run_times": {"this_property": ["HSE06 single point with band energies (7 atoms, 64 k-points, bands at 2 k-points): 66 s on 16 vCPUs (AMD EPYC).", "r²SCAN single point with independent-particle optics, 2 runs (7 atoms, 243 k-points): 3 s (1 k-point for the optics, 24 empty bands) and 19 s (30 empty bands) on 4 vCPUs (AMD EPYC).", "Together these used 19 vCPU-minutes."]}}